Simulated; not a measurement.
{"property": "binding of a point defect to a dislocation", "host": "InP", "host_structure": "zinc-blende", "dislocation": "30° Shockley partial", "burgers_vector": "1/6⟨112⟩, 2.41 Å long", "line": "⟨110⟩", "glide_plane": "{111}", "core": "P core", "form": "glide set, with its core atoms paired along the line", "defect": "In vacancy", "series": ["Substitutes for In, and its vacancy, at the 30° Shockley partial (P core) in InP, by defect", "In vacancy at the dislocations of InP, by dislocation"], "definition": "The defect's energy in the perfect crystal less that at its best place found at the core, each over the same cell without it, so that a positive value means attraction. The defect is defined by the atoms added and removed, and may take any shape. The main value has the Fermi level at the middle of each method's own gap, and on each side the charge that HSE06 makes stable there, among those found. The cores' own bands keep their filling.", "cell": "A periodic cell of 576 atoms, 16.7 Å long along the line, has two straight dislocations of opposite sign, joined by a ribbon of intrinsic stacking fault. Each lies 20 Å from the nearest other, and the cell was strained to cancel its mean stress, except along the line. The two cores are chemically unlike, and can carry opposite charges, which shifts each one's electrostatic potential. One dislocation takes the defect.", "method": "Plane-wave PAW DFT in our DFT code, at 0 K, with no vibrations or spin–orbit coupling. Every run has a cutoff of 330 eV (the middle of its fade, and below the program's default for many elements) and Gaussian smearing of 0.01 eV. r²SCAN relaxed the structures, at its own lattice. The values in HSE06 and a dielectric-dependent r²SCAN hybrid (10.3% exact exchange, which is 1/ε∞ in r²SCAN) are single points on those. Each supercell's energy follows our DFT code's search for lower electronic states, magnetic ones included. The reference is a perfect supercell of 576 atoms with the same length along the line. Forces are under 0.02 eV/Å, at the k-point (¼, ¼, ¼). Charged cells have Kumagai and Oba's correction, with r²SCAN's static permittivity (a mean of 12.7), and the two cells are aligned by the potential at the atoms farthest from the cores. A charge counts only where our own test finds its carriers bound to the defect, and not spread through the cell or along a core. A carrier that only a hybrid's own relaxation would trap is missed.", "search": "At the core the learned potential PET-MAD made 67 relaxations, from unlike sites and from random leaps. At each charge of the main search another learned potential relaxed 47 starts. In 152 more in all, a neighbour had filled the vacancy. DFT relaxed 41 structures: the lowest of those and some sites picked for their strain or bonding, and at other charges its own lowest and some with a bond opened. The perfect crystal was searched likewise, with 25 in DFT.", "known_errors": "This kind of calculation missed its small check against measurements. In Si, r²SCAN binds neutral O 44% and neutral B 90% more strongly than measured, and neutral Au 53% more weakly, though measurements average over sites. A weaker check of sites, mostly against images of nitride alloys, passed with 9 of 10: in eight cases in GaN, AlN and diamond (four from one experiment) r²SCAN puts the solute on the observed side of the core, as its size alone would, and in GaN it picks the dislocation that gathers more Al, but not the one that gathers more Mg. Binding energies in other hosts, and the charge levels, are unchecked. In 15 repeats, a cell with 1.8 times the atoms changed r²SCAN's binding by 0.025 eV (3%) on average, and by up to 0.08 eV (20%) for a charged dopant in GaAs. In 5, a longer line changed it by 0.016 eV (1%) on average. In 29 random cases, two searches from different seeds, one twice as wide and neither with exchanges of atoms, gave main values within 0.05 eV in 25. For a vacancy and an interstitial in SiC they differed by 0.6 and 0.7 eV (19 and 66%). In 6 cases the energy at some charge differed by over 0.1 eV, so the other charges and the levels are less sure. On 67 bindings in 14 semiconductors, r²SCAN in VASP differed by 0.024 eV (2%) on average, and at most by 0.18 eV (43%), for Cu in InP. That leaves out five in which VASP ended in another spin state, and those in which it gave no value. In 58 tests of r²SCAN, PBEsol and RPBE on small cells, these settings gave forces within 0.5% of those at 600 eV with the default cores.", "doubts": ["A charged defect's binding here includes the electrostatic potential of a charged line, which depends on the distance to the other core, and in a real crystal on its screening."], "charge": {"at_the_core": 1, "in_the_perfect_crystal": 1}, "binding_energy_eV": {"r²SCAN": 0.91, "HSE06": 0.96, "dielectric-dependent r²SCAN hybrid": 0.99}, "agreement": "All find attraction. They span 0.08 eV, or 8% of their mean size.", "by_charge": {"+3": {"r²SCAN at the core": "changes the other dislocation's bonds, probably by passing carriers to it", "r²SCAN in the perfect crystal": "1 P + 3 In at 2.58–3.09 Å from the defect's middle, 0.0 μB"}, "+2": {"r²SCAN at the core": "not calculated", "r²SCAN in the perfect crystal": "3 In + 1 P at 2.59–2.72 Å from the defect's middle, 1.0 μB, and metastable, as freeing carriers to a band gains 0.14 eV"}, "+1": {"r²SCAN at the core": "2 P + 1 In at 2.22–2.63 Å from the defect's middle, 0.0 μB", "r²SCAN in the perfect crystal": "3 In + 1 P at 2.10–2.80 Å from the defect's middle, 0.0 μB", "binding_eV": {"r²SCAN": 0.91, "HSE06": 0.96}}, "0": {"r²SCAN at the core": "2 In + 2 P at 1.81–2.66 Å from the defect's middle, 1.0 μB", "r²SCAN in the perfect crystal": "3 In + 1 P at 1.89–2.63 Å from the defect's middle, 1.0 μB", "binding_eV": {"r²SCAN": 1.2}}, "−1": {"r²SCAN at the core": "2 In + 2 P at 1.43–2.74 Å from the defect's middle, 0.0 μB", "r²SCAN in the perfect crystal": "4 P at 2.24–2.58 Å from the defect's middle, 2.0 μB, and metastable, as freeing carriers to a band gains 0.08 eV"}, "−2": {"r²SCAN at the core": "4 P at 2.35–2.58 Å from the defect's middle, 1.0 μB, and metastable, as freeing carriers to a band gains 0.24 eV", "r²SCAN in the perfect crystal": "4 P at 2.24–2.59 Å from the defect's middle, 1.0 μB"}, "−3": {"r²SCAN at the core": "4 P at 2.23–2.59 Å from the defect's middle, 0.0 μB", "r²SCAN in the perfect crystal": "4 P at 2.24 Å from the defect's middle, 0.0 μB", "binding_eV": {"r²SCAN": 1.07, "HSE06": 1.16}}}, "charge_levels": {"about": "Transitions between the charges that count, in eV above the perfect crystal's valence edge, so with no shallow, hydrogen-like ones. HSE06 has only the charges that r²SCAN makes stable in or near its gap, at the core or in the crystal. The core's are given only within the window in which the clean core stays neutral, as judged by the clean array's bands and by opening a bond to trap two carriers.", "r²SCAN": {"crystal's_gap": 1.03, "in_the_perfect_crystal": {"+3/+1": 0.07, "+1/−3": 0.79}, "window": [0.49, 0.99], "at_the_core": "none found", "binding_eV_with_the_Fermi_level_at_the_window's_ends": [0.93, 1.14]}, "HSE06": {"crystal's_gap": 1.36, "in_the_perfect_crystal": {"+3/+1": 0.39, "+1/−3": 1.08}, "window": [0.55, 1.29], "at_the_core": {"+1/−1": 0.78}, "binding_eV_with_the_Fermi_level_at_the_window's_ends": [0.96, 1.16]}}, "by_place": {"about": "r²SCAN's binding at each unlike place that it relaxed, with the charge −3 there and in the perfect crystal. A vacancy that hopped has no volume here.", "columns": ["x from the core's middle (Å)", "y", "the clean site's volume (% over the crystal's)", "nearest atoms", "binding (eV)"], "rows": [[1.9, 0.5, 9.8, "4 P at 2.23–2.59 Å from the defect's middle", 1.07], [-2.4, 0.5, 9.2, "4 P at 2.27–2.57 Å from the defect's middle", 1.0], [2.1, 0.5, 0.2, "4 P at 2.14–2.37 Å from the defect's middle", 0.73], [-2.5, 0.5, 0.7, "4 P at 2.15–2.41 Å from the defect's middle", 0.7], [-0.2, -3.0, 1.8, "4 P at 2.17–2.37 Å from the defect's middle", 0.61], [-9.3, 10.8, 0.1, "4 P at 2.24–2.26 Å from the defect's middle", -0.01, "between the dislocations"], [0.0, -1.2, null, "3 P + 1 In at 2.08–2.71 Å from the defect's middle", -0.31], [3.3, -0.4, null, "3 In at 1.61–2.37 Å from the defect's middle", -0.55], [1.0, -3.7, null, "1 P + 3 In at 1.76–2.69 Å from the defect's middle", -0.97]]}, "structures_in_r²SCAN": {"about": "Of the main states. Atoms are given in Å from the middle of the defect, with z along the line, and at the core y normal to {111}. The crystal's nearest neighbours are 2.56 Å apart.", "clean_core": {"period_ang": 8.35, "in_8.35_ang_of_line": {"rings_of_3_4_5_or_7_atoms": {"5": 3}, "atoms_without_their_four_usual_neighbours": {"P bonded to 3 In and 1 P": 2}}, "shortest_and_longest_bonds_ang": {"In–P": [2.51, 2.68], "P–P": [2.24, 2.24]}, "least_and_greatest_bond_angle_deg": [89, 127]}, "at_the_core": {"ang_from_the_core's_middle": 0.6, "side": "the extra half-plane's (compressed)", "nearest_atoms": "2 P + 1 In at 2.22–2.63 Å from the defect's middle", "moment_added_to_the_cell_muB": 0.0, "charge_correction_eV": 0.06, "atoms": ["P 0.22 0.18 -2.20", "In 2.04 0.96 0.07", "P -0.04 -2.41 1.06", "In -2.54 1.23 1.45", "P -3.37 0.20 -0.69", "P 1.04 -3.30 -0.75", "In -2.06 1.10 -2.72", "In -0.01 -2.26 -2.92", "P 3.01 0.18 2.47", "P 1.81 3.52 0.00", "P 3.57 0.13 -1.72", "P -2.12 -3.27 1.18", "In -3.47 -2.37 -0.83", "In 2.11 1.04 -3.68", "In 3.49 -2.39 -1.29", "P -1.86 3.63 1.76", "P 0.96 -3.24 2.90"]}, "in_the_perfect_crystal": {"nearest_atoms": "3 In + 1 P at 2.10–2.80 Å from the defect's middle", "moment_added_to_the_cell_muB": 0.0, "charge_correction_eV": 0.06, "shape": "An atom of the other element has filled the vacancy, which leaves an antisite and a vacancy of that element.", "atoms": ["In -0.95 0.47 1.82", "In -0.04 -2.10 0.27", "P -1.23 0.89 -2.16", "In 2.66 0.89 0.08", "P -1.14 3.13 1.97", "P 1.11 -3.21 -1.88", "P -3.38 0.16 -2.22", "P -3.50 -0.02 2.03", "P -2.34 -3.31 0.03", "P -0.22 0.16 -4.05", "P -1.28 3.15 -2.24", "P 3.57 -0.01 -2.08", "P 2.37 3.39 -0.01", "P 0.01 -0.04 4.18", "P 1.20 -3.39 2.14", "P 3.64 -0.04 2.18"]}}, "run_times": ["r²SCAN relaxation of the host alone in the dipole's cell, with a search for lower electronic states, in our DFT code (576 atoms): 53 s on one H100.", "a search of a defect's sites and shapes, with the learned potential PET-MAD, 2 runs (576 atoms): 238 to 350 s each on 16 vCPUs (AMD EPYC).", "r²SCAN relaxation of the defect in the dipole's cell, with a search for lower electronic states, in our DFT code, 41 runs (575 atoms): 49 to 431 s each on one H100.", "relaxations with a learned potential, and not DFT, 22 runs (575 atoms): 4 to 16 s each on one shared H100.", "HSE06 single point of the defect in the dipole's cell, with a search for lower electronic states, in our DFT code, 3 runs (575 atoms): 117 to 127 s each on one H100.", "HSE06 single point of the host alone in the dipole's cell, with a search for lower electronic states, in our DFT code (576 atoms): 116 s on one H100.", "r²SCAN relaxation of carriers that the clean core traps, in the dipole's cell, with a search for lower electronic states, in our DFT code, 2 runs (576 atoms): 64 to 370 s each on one H200.", "HSE06 single point of carriers that the clean core traps, in the dipole's cell, with a search for lower electronic states, in our DFT code (576 atoms): 123 s on one H100.", "dielectric-dependent r²SCAN hybrid single point of the defect in the dipole's cell, with a search for lower electronic states, in our DFT code (575 atoms): 159 s on one H100.", "dielectric-dependent r²SCAN hybrid single point of the host alone in the dipole's cell, with a search for lower electronic states, in our DFT code (576 atoms): 146 s on one H200.", "r²SCAN relaxation of the host alone in the perfect supercell, with a search for lower electronic states, in our DFT code (576 atoms): 46 s on one H100.", "r²SCAN relaxation of the defect in the perfect supercell, with a search for lower electronic states, in our DFT code, 11 runs (575 atoms): 55 to 351 s each on one H200.", "r²SCAN relaxation of the defect in the perfect supercell, with a search for lower electronic states, in our DFT code, 14 runs (575 atoms): 50 to 121 s each on one H100.", "HSE06 single point of the defect in the perfect supercell, with a search for lower electronic states, in our DFT code, 2 runs (575 atoms): 114 to 126 s each on one H100.", "HSE06 single point of the host alone in the perfect supercell, with a search for lower electronic states, in our DFT code (576 atoms): 111 s on one H200.", "HSE06 single point of the defect in the perfect supercell, with a search for lower electronic states, in our DFT code (575 atoms): 113 s on one H200.", "dielectric-dependent r²SCAN hybrid single point of the defect in the perfect supercell, with a search for lower electronic states, in our DFT code (575 atoms): 159 s on one H100.", "dielectric-dependent r²SCAN hybrid single point of the host alone in the perfect supercell, with a search for lower electronic states, in our DFT code (576 atoms): 148 s on one H200."]}